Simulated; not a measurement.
{"formula": "YHAt2", "space_group": "P6_3/mmc", "property": "effective masses", "method": {"name": "r²SCAN+rVV10 without spin–orbit coupling or phonons, as the bare bands' conductivity masses, averaged over each edge's carriers at 300 K", "program": "The DFT code and BoltzTraP2 26.3.1", "known_error": "Without spin–orbit coupling, masses in compounds of Tl, Pb, Bi, Po or At can be far off, and in our tests on two lead chalcogenides were about four times the measured ones or more."}, "notes": ["A carrier's mass is the harmonic mean over directions.", "The distance to the next band is the least at one k-point, among the states within 0.1 eV of the edge.", "Spin–orbit coupling on its heavy atoms can change the masses markedly.", "Coordinates of k are in the reciprocal axes of the conventional cell.", "The remaining notes are on the crystal's structure and ground state.", "Nearly all the compounds of At from which the hull is built are copies of like elements' compounds, so a missing competing phase is likelier than usual.", "Spin–orbit coupling, left out unless a result names it, is strong in At. In our r²SCAN tests it raised four astatides' formation energies by 0.2 eV per At atom, lowered KAtF₄'s by as much, and narrowed the astatides' gaps by up to 0.9 eV.", "The gap in r²SCAN+rVV10 is typically 20 to 30% too narrow, by our tests.", "With spin–orbit coupling a gap in r²SCAN+rVV10 is usually too narrow, so it needn't be nearer the real one than the gap without."], "values": {"electron_mass_mₑ": 0.7, "electron_masses_by_direction_mₑ": {"in the ab plane": 1.1, "along c": 0.4}, "electron_density_of_states_mass_mₑ": 3.5, "effective_density_of_conduction_states_at_300_K_per_cm3": 1.6e+20, "conduction_bottom_at": "near k = (0.21, 0, 0)", "distance_to_the_next_conduction_band_eV": 0.45, "hole_mass_mₑ": 0.92, "hole_masses_by_direction_mₑ": {"in the ab plane": 1.0, "along c": 0.75}, "hole_density_of_states_mass_mₑ": 1.6, "effective_density_of_valence_states_at_300_K_per_cm3": 5.1e+19, "valence_top_at": "near k = (0.03, 0.01, 0)", "distance_to_the_next_valence_band_eV": 0.05}, "structure": {"cell": {"a": 4.054, "c": 15.925}, "sites": [["Y", "2b", 0, 0, 0.25], ["H", "2c", "1/3", "2/3", 0.25], ["At", "4f", "1/3", "2/3", 0.6116]], "relaxed_in": "r²SCAN+rVV10", "starting_structure": "a guess, made by putting other elements into another crystal's structure, with its cell estimated from like compounds, by learned potentials and a fit to DFT's volumes"}, "ground_state": {"method": "r²SCAN+rVV10", "program": "dft", "energy_above_hull_meV_per_atom": 0, "magnetic_order": "none"}, "run_times": {"this_property": ["r²SCAN+rVV10 single point with band energies, 2 runs (8 atoms, 72 k-points): 18 s (bands at 2 k-points) and 28 s (bands at 28 k-points) on 4 vCPUs (Intel Xeon).", "r²SCAN+rVV10 single point with band energies, 5 runs (8 atoms, 72 k-points): from 12 s (bands at 120 k-points) to 28 s (bands at 320 k-points) on 16 vCPUs (Intel Xeon), summing to 98 s.", "BoltzTraP2, band interpolation and Boltzmann transport (8 atoms, 12 bands, 580 irreducible k-points): 42 s on 4 vCPUs (Intel Xeon).", "Together these used 32 vCPU-minutes."]}}